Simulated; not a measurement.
{"formula": "La3N2Cl3", "space_group": "Cmcm", "property": "relaxed structure and formation energy", "method": {"name": "r²SCAN+rVV10", "program": "dft"}, "notes": ["A learned potential took the relaxation's first steps, and DFT finished it. No distortion of lower symmetry was looked for, except any that an order of spins or orbitals brings, so the crystal may be unstable against one.", "The hull is built from a list of measured and predicted phases of these elements, in the same method. Most of those were relaxed by a learned potential and then loosely by DFT, which in a few left the potential's cell as it was.", "A label such as La1 counts that element's sites, in the structure's order.", "The formation energy is relative to double hcp La, N₂ molecules and Cl₂ molecules.", "Our list of phases has no other structure of this formula, so none was compared.", "The gap in r²SCAN+rVV10 is typically 20 to 30% too narrow, by our tests."], "values": {"formation_energy_eV_per_atom": -2.321, "energy_above_hull_meV_per_atom": 39, "cohesive_energy_eV_per_atom": 5.6, "band_gap_eV": 1.57, "gap_is_direct": false, "least_direct_gap_eV": 2.02, "density_g_per_cm3": 5.13, "volume_Å3_per_atom": 22.28, "magnetic_order": "none", "dimensions_of_bonding": 3, "is_polar": false, "nearest_neighbours_Å": {"La–N": 2.34, "La–Cl": 2.86}, "neighbours": {"La1": "2 N at 2.35 Å (138° apart), 6 Cl (2 at 2.91 and 4 at 3.31 Å) and 8 La (2 at 3.95, 2 at 3.99 and 4 at 4.03 Å)", "La2": "3 N (1 at 2.34 and 2 at 2.40 Å), 5 Cl (1 at 2.86, 2 at 3.19 and 2 at 3.46 Å) and 8 La at 3.57 to 4.03 Å", "N": "4 La (1 at 2.34, 1 at 2.35 and 2 at 2.40 Å)", "Cl1": "4 La (2 at 2.86 and 2 at 2.91 Å)", "Cl2": "6 La (2 at 3.19, 2 at 3.31 and 2 at 3.46 Å)"}, "lowest_mixture_of_other_formulas": [{"formula": "La2NCl3", "space_group": "Ibam", "share_of_atoms": 0.75, "formation_energy_eV_per_atom": -2.616, "structure_is_from": "the Materials Project"}, {"formula": "LaN", "space_group": "I4mm", "share_of_atoms": 0.25, "formation_energy_eV_per_atom": -1.593, "structure_is_from": "our own calculations"}], "energy_above_that_mixture_meV_per_atom": 39}, "structure": {"cell": {"a": 3.947, "b": 13.314, "c": 13.571}, "sites": [["La", "4c", 0, 0.2003, 0.25], ["La", "8f", 0, 0.1456, 0.5394], ["N", "8f", 0, 0.2638, 0.0881], ["Cl", "4c", 0, 0.8606, 0.25], ["Cl", "8f", 0, 0.449, 0.6202]], "relaxed_in": "r²SCAN+rVV10", "before_relaxation": {"source": "a calculated one from the Alexandria database", "space_group": "Cmcm", "cell": {"a": 4.006, "b": 13.919, "c": 13.562}, "sites": [["La", "4c", 0, 0.2059, 0.25], ["La", "8f", 0, 0.1498, 0.537], ["N", "8f", 0, 0.2656, 0.087], ["Cl", "4c", 0, 0.8574, 0.25], ["Cl", "8f", 0, 0.4398, 0.6197]]}}, "notes_on_the_results": {"notes": ["Through its 2 N and 6 Cl, La1 shares faces with 4 La, edges with 6 La, and corners with 8 La. Through its 3 N and 5 Cl, La2 shares faces with 4 La, edges with 7 La, and corners with 5 La.", "The crystal's strongest bonds, judged by their lengths, formed layers before its relaxation, and now form a three-dimensional network. A bond that joins them, La–Cl, has shortened from 3.72 to 3.46 Å.", "The LaN in the mixture lies 10 meV per atom below a measured form, which is in space group Fm-3m (COD 1537959).", "The relaxed crystal is itself among the listed phases, one from Alexandria.", "No moments survive from a start with parallel spins.", "The band gap is indirect, from a point near k = (0.51, 0, 0) to the zone-boundary point k = (0, 1, 0). The least direct gap lies at the zone-boundary point k = (0, 1, 0). Here k is in the reciprocal axes of the conventional cell."], "on_the_method": {"known_error": "On compounds with a large volume per atom in our tests, it missed measured formation enthalpies by 0.06 eV per atom and volumes by 1.7% on average. Its competing phases and elements may have used any of our builds. Put on one zero, their energies agreed within 0.13 meV per atom in nine of ten, but about one magnetic run in fifty ended in another state."}}, "run_times": {"relaxation_and_ground_state": ["The learned potential PET-MAD, first guess at the structure, which DFT may not use (16 atoms): 13 s on 4 vCPUs (AMD EPYC).", "r²SCAN+rVV10 single point (16 atoms, 24 k-points, spin-polarised): 18 s on 4 vCPUs (AMD EPYC).", "r²SCAN+rVV10 single point (16 atoms, 180 k-points): 11 s on 16 vCPUs (AMD EPYC).", "r²SCAN+rVV10 relaxation (16 atoms, 24 k-points, 6 steps): 8 s on 16 vCPUs (AMD EPYC).", "r²SCAN+rVV10 single point with band energies, 2 runs (16 atoms, 24 k-points): 8 s (bands at 24 k-points) and 10 s (bands at 83 k-points) on 16 vCPUs (AMD EPYC).", "r²SCAN+rVV10 single point with band energies (16 atoms, 24 k-points, bands at 10 k-points): 15 s on 4 vCPUs (AMD EPYC).", "Together these used 13 vCPU-minutes."]}}